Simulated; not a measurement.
{"formula": "Na2UO2(P2O7)", "space_group": "Pna2_1", "property": "point defect", "of": {"defect": "interstitial H"}, "method": {"name": "r²SCAN supercell at one k-point, searched from several starting structures in PBEsol, corrected for its size, and set against HSE06's band edges", "program": "VASP 6.6.1, with our DFT code for the band edges and the permittivity, and pydefect 0.10.1 for the correction"}, "notes": ["Charges from +1 to −1 were calculated, in a supercell of 112 atoms whose images lie 10.7 Å apart. There, at one mean-value k-point, away from Γ, VASP relaxed twelve defect structures with PBEsol, and then, with r²SCAN, the best at each charge that the defect held. A relaxation stops, often at its first step in the second functional, once it is predicted to gain under 4 meV more in the first or 8 meV in the second, and that gain is counted. One that runs out of steps may have up to 50 meV left. The size correction (after Kumagai and Oba) uses a static permittivity of 6.5 to 11.9 by axis.", "The band edges are HSE06's, by our DFT code, 4.3 eV apart. Aligned by the mean electrostatic potential, HSE06's valence-band top lies 0.75 eV below r²SCAN's, and its conduction-band bottom 0.94 eV above r²SCAN's, whose gap is 2.62 eV with the supercell's settings. These values leave out spin–orbit coupling, which narrows the ground state's gap by 0.26 eV. Unless it is said below, a deep level stays put while those edges move, so its depth changes by that edge's shift.", "Only its likeliest places were calculated, so a lower one may have been missed. Only the nearest neighbours are listed, so longer bonds may be left out.", "The remaining notes are on the crystal's structure and ground state.", "Where empty 5f levels set the gap, that in r²SCAN can be far narrower than a hybrid functional's, and we haven't tested it against measurement.", "With spin–orbit coupling a gap in r²SCAN is usually too narrow, so it needn't be nearer the real one than the gap without."], "caution": "Some of these results are doubtful; see the notes after them.", "structure": {"cell": {"a": 13.317, "b": 8.089, "c": 6.976}, "sites": [["Na", "4a", 0.0327, 0.017, 0], ["Na", "4a", 0.1643, 0.265, 0.2672], ["U", "4a", 0.2001, 0.7507, 0.2601], ["P", "4a", 0.0767, 0.3421, 0.7604], ["P", "4a", 0.0972, 0.7113, 0.7601], ["O", "4a", 0.0109, 0.8308, 0.7567], ["O", "4a", 0.0214, 0.7533, 0.2515], ["O", "4a", 0.0437, 0.5314, 0.7764], ["O", "4a", 0.14, 0.2915, 0.9337], ["O", "4a", 0.1447, 0.3164, 0.5882], ["O", "4a", 0.1762, 0.9697, 0.264], ["O", "4a", 0.1613, 0.7121, 0.5798], ["O", "4a", 0.1639, 0.7334, 0.9357], ["O", "4a", 0.2247, 0.5343, 0.2505]], "relaxed_in": "r²SCAN", "starting_structure": "a measured one from the Crystallography Open Database"}, "values": {"stable_charges": null, "transition_levels": null, "formation_energy_with_fermi_level_at_valence_band_top_eV": null, "formation_energy_with_fermi_level_in_mid_gap_eV": null}, "ground_state": {"method": "r²SCAN", "program": "our DFT code", "energy_above_hull_meV_per_atom": 0, "magnetic_order": "none"}, "notes_on_the_results": {"notes": ["The defect's levels aren't settled, since at a charge of −1 a run didn't finish or didn't settle.", "The study goes on without counting those runs of the defect, so none of the numbers below is settled. As the Fermi level rises through the gap, the defect's charge goes from +1 to 0. (+1/0) lies 2.98 eV above the valence-band top and 1.33 eV below the conduction-band bottom. A missing state could only deepen the donor level.", "At a charge of +1, it has 1 O at 1.09 Å, and 3 Na atoms have moved 1.0 to 1.1 Å off their sites. At a charge of 0, with one unpaired electron and 66% of the atoms' spin on one U, it has 2 O at 1.12 to 1.31 Å, and 3 Na atoms have moved 1.0 to 1.1 Å off their sites.", "Formation energy, not settled: 0.05 eV with the Fermi level in mid-gap (−2.10 eV at the valence-band top and 0.88 eV at the conduction-band bottom), under the conditions of growth that favour the defect most, with a chemical potential, counted from the element at 0 K, of −0.71 eV for H, in equilibrium with H₂ gas at 1000 K and 1 bar. Steam and other gaseous compounds are counted only as solids at 0 K, so in a crystal that hydrogen reduces easily the true energy is higher. Where the energy is below zero, the defect would form until it had moved the Fermi level. From H₂ gas at 1000 K and 1 bar, whatever else that would form, H⁺ costs −2.10 eV with the Fermi level at the valence-band top.", "At a charge of 0 the defect can capture a hole from the valence-band top, which frees 2.98 eV. Its luminescence isn't settled, since its levels aren't, so these numbers are only for information. The atoms then move, by 1.5 amu^½ Å in mass-weighted distance, and give 0.61 eV to phonons, so the emission peaks at 2.37 eV. Of that relaxation, 0.33 eV is the correction for the cell's size, mostly for the ions' polarisation beyond it. The motion and its forces are only those within the cell. By the forces that set off that motion, the phonons' mean energy is 108 meV, and so the Huang–Rhys factor is 5.7. That makes the band 0.61 eV wide at half its height in the cold, and 0.62 eV at 300 K. The two states' parabolas cross 2.3 eV up, which is the classical barrier to capture without light. Any error in HSE06's gap passes into these energies.", "At a charge of −1 at least one starting structure didn't settle, or rearranged the whole cell, and is left out. Much of the conduction-band bottom lies on U, whose 5f levels r²SCAN misplaces, so the defect's levels are less sure than usual.", "The remaining notes are on the crystal's structure and ground state.", "The ground state's band edges weren't searched for again with spin–orbit coupling, so its gap with that may be too wide."], "on_the_method": {"known_error": "This sort of defect wasn't checked systematically, but donors' levels deeper than 0.1 eV were 0.4 eV from measured ones on average, and anion vacancies' 0.6 eV; formation energies were 0.5 eV off for Schottky and Frenkel pairs, nearly all in halides, and a like calculation of neutral oxygen vacancies was 0.8 eV off."}}, "run_times": {"this_property": ["Our DFT code, r²SCAN single point (56 atoms, 18 k-points): 14 s on 16 vCPUs (AMD EPYC).", "Our DFT code, HSE06 single point (56 atoms, 18 k-points): 4.5 min on 32 vCPUs (AMD EPYC).", "Our DFT code, r²SCAN single point with band energies (56 atoms, 32 k-points, bands at 4 k-points): 23 s on 16 vCPUs (AMD EPYC).", "Our DFT code, r²SCAN DFPT Γ-point phonons, permittivity and Born charges with their ground state (56 atoms, 24 k-points, 96-point k-mesh for the field's response in a reduced basis): 2.3 h on 16 vCPUs (AMD EPYC).", "pydefect, finite-size charge corrections, 13 runs: 2 to 3 s each on 4 vCPUs, summing to 29 s.", "Its runs, timed or not, include those on the perfect crystal, and any on an element, but not those behind its hull of competing phases."]}}